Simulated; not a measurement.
{"fragment": "CH3OH", "formula": "CH4O", "covered_by": "Br*, 7 in the cell, or 6.3 a nm²", "face": "Mo(321)", "about": "Part of a network of reactions for the thermal atomic layer deposition of Mo on itself. The slab was cut from the crystal at rev-vdW-DF2's lattice (a = 3.149 Å), and is 8.2 Å thick, with its lowest 45% of atoms held. It has narrow (110) terraces, between close-packed steps. In rev-vdW-DF2's tests of this slab with Cl, CO and an adatom, a finer k-mesh than the energies' moved an energy of adsorption by up to 0.02 eV (0.9%), a wider cell (where the site was the same) by 0.010 eV (0.5%), and more held layers by 0.007 eV (0.4%), where the percentages are of those energies' mean size.", "method": "Plane-wave PAW DFT in our DFT code. rev-vdW-DF2 made the structures and vibrations, from starts that learned potentials proposed, and r²SCAN+rVV10, optB88-vdW and RPBE are single points on those structures. optB88-vdW is close kin to rev-vdW-DF2, so their agreement shows little. RPBE has no dispersion, so it binds large fragments too weakly, to the slab and to each other. A star marks what is adsorbed. Energies are electronic, with no zero-point energy unless they say so. PET-MAD ran with D3 dispersion. The slab is Mo66, with its lowest 30 atoms held, in a cell of 1.11 nm² by 25 Å, with a dipole correction. Its k-mesh is 2×2 shifted for structures and 3×3 for energies, which are extrapolated from a Gaussian smearing of 0.2 eV. Each energy had a search for lower electronic states. rev-vdW-DF2's also tested for a magnet, and the other methods have spin only where it found one. In a bond or a structure the slab's atoms are marked (s) and the layer's (l), and z is from the slab's highest atom under the layer alone. Atoms count as bonded within 1.22 times the sum of their covalent radii plus 0.1 Å, and hollows of different stacking aren't told apart. Wavenumbers are with the slab held still, so by the reduced mass the stretch of a bond to one of its atoms is too low, by up to about half where that atom is much the lighter. The layer is held still too, so the stretch of a heavy atom's bond to one of its light atoms can be several times too low. The layer's copies are spectators, and whatever the equation names is added to them. Every structure has that same count, which stay whole on the slab but are arranged anew, and its energy is taken against the layer alone, as its own search arranged it, which needn't be the lowest way. What is added can squeeze the spectators into the rest of a small cell, which can cost more than on a wide face at this coverage. Only a metal atom that is added, bare or in a complex, may bond to spectators, and not if one of its ligands is their like. Any other bond to one counts as another species, and so as another step. Whether such a layer would form, or last at a process's temperature, isn't tested here.", "the_layer_alone_in_rev-vdW-DF2": {"copies_by_their_bonds": {"Br to 3 Mo": 4, "Br to 2 Mo": 3}}, "known_errors": ["Against 9 binding energies of H, O and small molecules on Ru, Rh and Ir, derived from measurements, the mean absolute error was 0.33 eV (29% of the mean size) in rev-vdW-DF2, 0.49 (43%) in r²SCAN+rVV10, 0.33 (29%) in optB88-vdW and 0.29 (25%) in RPBE. In rev-vdW-DF2, all of them were too strong. RPBE's error is mostly that of NH₃ and two alkanes, which it binds too weakly or not at all. In rev-vdW-DF2, 7 differences between them of over 0.2 eV (0.61 on average) were 25% off, and 100% had the right sign. So rev-vdW-DF2 missed our pass mark (0.2 eV and 25%, with differences under 50% off and 85% right in sign). Trends between faces are barely tested. No measured case had a halogen, a precursor or a large ligand, or was on Mo or a compound.", "That check is of clean faces. Among spectators only two values were checked, water's binding among O on Ru and CO's barrier to burning among O on Rh (with 0.44 of a layer, against the measured 0.5), and the mean absolute error was 0.18 eV (20% of the mean size) in rev-vdW-DF2, 0.33 (37%) in r²SCAN+rVV10, 0.18 (21%) in optB88-vdW and 0.27 (30%) in RPBE. These are too few for a pass.", "A lower arrangement may exist. A fragment that is no step's reactant has seldom had such a start.", "Of 161 random states and tops on covered faces, a search twice as long from another seed found one lower by over 0.1 eV for 29 (18%), by 1.12 eV at most, and only a higher one for 25. It found one for 1 of the 2 that had none.", "In 14 random cases with no spin in the narrower cells, VASP's r²SCAN+rVV10 gave the saddles' heights over their two ends within 0.008 eV of this program's on average (1.0% of their mean size), and 0.04 eV at worst."], "search": "The learned potential PET-MAD relaxed 68 starts, and then 32 changes to the lowest. Another learned potential relaxed the lowest again. DFT relaxed 5 of the proposed structures.", "reaction": "CH3OH(g) → CH3OH*", "its_energy_eV": {"covered": {"rev-vdW-DF2": -0.77, "r²SCAN+rVV10": -0.95, "optB88-vdW": -0.81, "RPBE": 0.07, "range": "1.02 eV, 157% of their mean size (0.18 eV without RPBE)", "signs": "differ, but only by RPBE's"}, "clean": {"rev-vdW-DF2": -1.04, "r²SCAN+rVV10": -1.2, "optB88-vdW": -1.05, "RPBE": -0.45}}, "rise_from_the_clean_face_eV": {"rev-vdW-DF2": 0.27, "r²SCAN+rVV10": 0.25, "optB88-vdW": 0.24, "RPBE": 0.52, "range": "0.28 eV, 88% of their mean size (0.03 eV without RPBE)", "signs": "agree"}, "in_rev-vdW-DF2": {"bonded": "O to 2 Mo", "bonded_on_the_clean_face": "O to 2 Mo", "bonds_to_the_slab_Å": {"O5–Mo(s)": [2.31, 2.53]}, "own_bonds_Å": {"C1–H2": 1.09, "C1–H3": 1.1, "C1–H4": 1.1, "C1–O5": 1.46, "O5–H6": 1.0}, "bader_charge_e": -0.03, "bader_charges_e": {"C1": 0.42, "H2": 0.05, "H3": 0.04, "H4": 0.04, "O5": -1.13, "H6": 0.54}, "work_function_eV": {"the_layer_alone": 4.72, "with_it": 4.32}, "wavenumbers_cm-1": "108 139 186 197 230 279 536 912 1062 1122 1277 1405 1429 1435 2963 3047 3049 3077", "to_the_nearest_spectators_Å": ["H6–Br(l) 3.20", "O5–Br(l) 3.20", "H4–Br(l) 3.22"], "structure_Å": "C1 0.00 0.00 2.91; H2 -0.71 -0.67 3.41; H3 1.03 -0.28 3.15; H4 -0.20 1.04 3.18; O5 -0.21 -0.15 1.47; H6 0.36 0.49 0.96; Mo(s) -2.26 -0.15 -0.01; Mo(s) -0.27 -1.93 0.00; Br(l) 3.29 1.52 1.73; Br(l) -3.08 1.08 2.15; Br(l) -0.13 3.80 1.51"}, "run_times": ["a search for a fragment's layers with the learned potential PET-MAD (80 atoms): 1,200 s on 16 vCPUs (AMD EPYC).", "anneals by molecular dynamics, and relaxations with a learned potential, and not DFT (73 atoms): 96 s on one shared H100.", "relaxations with a learned potential, and not DFT, 2 runs (73 to 79 atoms): 1 to 2 s each on one shared H100.", "rev-vdW-DF2 relaxation of a slab in our DFT code, 9 runs (73 to 79 atoms): 66 to 323 s each on 16 vCPUs (AMD EPYC, Intel Xeon).", "rev-vdW-DF2 single point on a slab in our DFT code, with a search for lower electronic states, 4 runs (73 to 79 atoms): 28 to 418 s each on 16 vCPUs (AMD EPYC).", "a search for a fragment's poses with the learned potential PET-MAD (72 atoms): 202 s on 16 vCPUs (Intel Xeon).", "a search for a fragment's poses among spectators with the learned potential PET-MAD (79 atoms): 609 s on 16 vCPUs (Intel Xeon).", "r²SCAN+rVV10 single point on a slab in our DFT code, with a search for lower electronic states, 2 runs (73 to 79 atoms): 178 to 249 s each on 16 vCPUs (AMD EPYC, Intel Xeon).", "optB88-vdW single point on a slab in our DFT code, with a search for lower electronic states, 2 runs (73 to 79 atoms): 58 to 68 s each on 16 vCPUs (AMD EPYC).", "RPBE single point on a slab in our DFT code, with a search for lower electronic states, 2 runs (73 to 79 atoms): 44 to 48 s each on 16 vCPUs (AMD EPYC).", "rev-vdW-DF2 force constants of an adsorbate by finite differences in our DFT code (79 atoms): 792 s on 16 vCPUs (Intel Xeon)."]}